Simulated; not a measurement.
{"formula": "MgMnP2O7", "space_group": "P-1", "property": "electric field gradients and quadrupole couplings", "method": {"name": "r²SCAN+U (U = 1.7 eV on Mn)", "program": "dft", "known_error": "In our tests on 74 crystals, none a known magnet or with a U, 83 quadrupole couplings lay typically 10% from the measured ones, but small ones can be far off, and in four salts with nearly degenerate d orbitals Fe's Mössbauer splittings were mostly 1.6 to 3 times too large."}, "notes": ["The gradients are for atoms at rest. Vzz is the tensor's principal value of largest size. A coupling is the size of eQVzz/h, for the isotope's tabulated quadrupole moment Q (Stone, IAEA, INDC(NDS)-0833, 2021). A site's number counts its element's sites in the structure's order.", "The gradients are those of the magnetic state, whose order, uneven filling of the orbitals or slight distortion can give a site a gradient or an asymmetry that the structure's symmetry forbids. Where it makes a site's atoms differ, the largest is given. An NQR line leaves out the hyperfine field of that order, which would split it.", "The remaining notes are on the crystal's structure and ground state.", "In our tests on oxides of divalent Mn or Ni, the gap in r²SCAN with a U was mostly too narrow, by up to 1.8 eV.", "r²SCAN+U can choose the wrong magnetic order, or give one to a crystal that really has none."], "structure": {"cell": {"a": 6.266, "b": 6.639, "c": 6.914, "alpha": 78.69, "beta": 63.72, "gamma": 80.48}, "sites": [["Mg", "2i", 0.2, 0.16, 0.3731], ["Mn", "2i", 0.3919, 0.3124, 0.723], ["P", "2i", 0.1413, 0.6336, 0.1965], ["P", "2i", 0.2617, 0.8255, 0.7443], ["O", "2i", 0.0866, 0.7574, 0.9916], ["O", "2i", 0.0961, 0.927, 0.6386], ["O", "2i", 0.1097, 0.3405, 0.6188], ["O", "2i", 0.2221, 0.4129, 0.1513], ["O", "2i", 0.3162, 0.7509, 0.2134], ["O", "2i", 0.4054, 0.6353, 0.6445], ["O", "2i", 0.4355, 0.9689, 0.7343]], "relaxed_in": "r²SCAN+U (U = 1.7 eV on Mn)", "starting_structure": "a calculated one from the Materials Project"}, "values": {"sites": {"Mg": {"Vzz_1e21_V_per_m2": -1.63, "asymmetry": 0.57, "isotope": "25Mg", "quadrupole_coupling_size_MHz": 7.87, "highest_NQR_line_MHz": 2.23}, "Mn": {"Vzz_1e21_V_per_m2": 8.28, "asymmetry": 0.66, "Vzz_axis": "at 83° to its shortest bond (to O)", "isotope": "55Mn", "quadrupole_coupling_size_MHz": 66.1, "highest_NQR_line_MHz": 18.5}, "P1": {"Vzz_1e21_V_per_m2": 6.89, "asymmetry": 0.24}, "P2": {"Vzz_1e21_V_per_m2": 4.36, "asymmetry": 0.1}, "O1": {"Vzz_1e21_V_per_m2": 12.6, "asymmetry": 0.57, "isotope": "17O", "quadrupole_coupling_size_MHz": 7.81, "highest_NQR_line_MHz": 2.22}, "O2": {"Vzz_1e21_V_per_m2": 9.15, "asymmetry": 0.4, "isotope": "17O", "quadrupole_coupling_size_MHz": 5.66, "highest_NQR_line_MHz": 1.65}, "O3": {"Vzz_1e21_V_per_m2": 8.76, "asymmetry": 0.62, "isotope": "17O", "quadrupole_coupling_size_MHz": 5.43, "highest_NQR_line_MHz": 1.53}, "O4": {"Vzz_1e21_V_per_m2": 9.1, "asymmetry": 0.37, "isotope": "17O", "quadrupole_coupling_size_MHz": 5.63, "highest_NQR_line_MHz": 1.65}, "O5": {"Vzz_1e21_V_per_m2": 8.97, "asymmetry": 0.16, "isotope": "17O", "quadrupole_coupling_size_MHz": 5.55, "highest_NQR_line_MHz": 1.66}, "O6": {"Vzz_1e21_V_per_m2": 8.03, "asymmetry": 0.66, "isotope": "17O", "quadrupole_coupling_size_MHz": 4.97, "highest_NQR_line_MHz": 1.39}, "O7": {"Vzz_1e21_V_per_m2": 8.6, "asymmetry": 0.45, "isotope": "17O", "quadrupole_coupling_size_MHz": 5.33, "highest_NQR_line_MHz": 1.54}}}, "ground_state": {"method": "r²SCAN+U", "program": "dft", "energy_above_hull_meV_per_atom": 40, "magnetic_order": "antiferromagnetic"}, "notes_on_the_results": {"notes": ["By Löwdin's projections, Mn's d orbitals hold 5.19 electrons, and dxy + dx²−y² − (dxz + dyz)/2 − dz² is +0.05, with z along the axis of Vzz. These counts move charge from anions to cations, so they compare only between sites with like neighbours, and to about 0.03 electron. A positive imbalance makes Vzz more positive, but uneven p orbitals, which aren't counted, often outweigh it.", "The remaining notes are on the crystal's structure and ground state.", "The crystal lies 40 meV per atom above another structure of this formula, one from the Materials Project in space group C2."]}, "run_times": {"this_property": ["r²SCAN+U single point with electric field gradients (44 atoms, 90 k-points, spin-polarised): 34 s on 16 vCPUs (AMD EPYC).", "r²SCAN+U single point (44 atoms, 90 k-points, spin-polarised): 47 s on 16 vCPUs (AMD EPYC).", "Together these used 22 vCPU-minutes."]}}